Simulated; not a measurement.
{"material": "amorphous As₂₄Ga₅Se₇₁", "family": "selector and phase-change alloys", "design": {"base": "Se", "second": "As", "second_percent": 24, "third": "Ga", "third_percent": 5, "fourth": null, "fourth_percent": 0}, "nominal_atomic_percent": {"As": 24.0, "Ga": 5.0, "Se": 71.0}, "method": "One cell of this glass, which learned potentials quenched from the melt and DFT then relaxed. One cell's values scatter about the glass's. The melts were cooled under a load, which was chosen to bring six trial glasses near their measured densities. So fast a quench leaves more disorder than a real glass has, and the composition may really crystallise or unmix. VASP then calculated the cells in r²SCAN+rVV10 at one k-point, without spin. A cell counts as relaxed if no force is over 0.15 eV/Å. A learned potential proposes how the ions follow a strain or a field, and directions in which it slides are pinned. That can leave one cell's modulus a fifth too high. The moduli are Voigt's averages, an upper bound. Neighbours are counted within 0.4 Å of the sum of their covalent radii but not across four-membered rings, and their means are over the atoms. The mean bond length averages each kind of bond's median. The formation energy is from the elements' crystals and molecules, whose runs had their own cutoff and k-meshes, with no correction. The electrons' responses are plain r²SCAN's. The spectrum is of independent electrons on a finer mesh, with the empty bands raised by HSE06's shift. Tauc's line is fitted where α is 100,000 to 400,000 per cm. The index is at 1550 nm, from that spectrum alone. The index leaves out the defects' absorption, below the Tauc gap or under 0.25 eV in r²SCAN. A nearly gapless cell's index can be a fifth from the others'.", "check_against_measurements": {"summary": "Against measurements on chalcogenide films and glasses, this method's mean error, and its root-mean-square error in a change, were: density 3% low and 4% (32 cases, and 1 with no value); Young's modulus 14% low and 20% (32 cases); index 7% high and 11% (18 cases); dielectric constant κ 4% high and 24% (8 cases, and 2 with no value); Tauc gap 22% low and 29% (27 cases). Over amorphous materials of all sorts, they were 1% high and 2% for 50 bond lengths, and 1% high and 13% for 53 coordination numbers. Between like materials the Tauc gap did no better than predicting no change. There were too few cases to judge dielectric constant κ. No formation energy or thermal conductivity was compared.", "properties": {"density": {"bar": "met", "least_change_taken_as_resolved": "10%"}, "Young's modulus": {"bar": "missed, with an error in a change of 20%, against a bar of 13% and 44% for predicting no change", "least_change_taken_as_resolved": "22%"}, "refractive index": {"bar": "missed, with an error in a change of 11%, against a bar of 3.5% and 22% for predicting no change", "least_change_taken_as_resolved": "13%"}, "mean bond length": {"bar": "missed, with an error in a change of 2.7% among films, against a bar of 2% and 22% for predicting no change", "least_change_taken_as_resolved": "4%"}, "mean coordination number": {"bar": "missed, with an error in a change of 13% (15% among films), against a bar of 10% and 69% for predicting no change", "least_change_taken_as_resolved": "17%"}}, "failed": {"Tauc gap, between like materials": "an error in a change of 29%, against a bar of 9% and 24% for predicting no change"}}, "atoms_in_the_cell": {"As": 25, "Ga": 5, "Se": 73}, "density_g_per_cm3": 4.419, "youngs_modulus_gpa": 17.09, "mean_coordination": 2.388, "mean_bond_length_angstrom": 2.411, "formation_energy_ev_per_atom": -0.062, "bulk_modulus_gpa": 14.538, "shear_modulus_gpa": 6.552, "failures": [], "structure_from_the_learned_potential": {"cubic_cell_side_angstrom": 14.44, "positions_angstrom": {"As": [[4.713, 13.376, 4.657], [14.361, 0.308, 3.381], [7.72, 7.846, 4.503], [0.16, 4.277, 13.241], [9.777, 1.604, 5.913], [11.448, 8.295, 11.985], [5.919, 8.879, 1.635], [13.534, 11.586, 2.709], [6.193, 9.965, 10.67], [5.08, 13.636, 0.713], [8.055, 13.415, 4.136], [9.052, 11.0, 12.56], [11.092, 4.078, 13.173], [10.522, 4.328, 7.738], [1.497, 8.352, 5.227], [9.212, 11.355, 8.785], [2.961, 4.224, 3.796], [2.116, 10.323, 8.37], [2.454, 9.908, 0.924], [9.258, 7.989, 0.072], [14.092, 11.957, 10.379], [6.214, 6.228, 6.998], [1.506, 5.431, 6.865], [9.816, 8.451, 7.035], [3.14, 5.567, 0.395]], "Ga": [[13.074, 9.531, 8.62], [3.367, 11.131, 12.631], [2.119, 14.22, 14.195], [10.983, 13.62, 2.07], [12.867, 0.626, 13.524]], "Se": [[3.698, 8.326, 2.362], [7.096, 10.228, 8.43], [11.66, 3.113, 5.97], [0.442, 1.781, 5.237], [2.721, 2.026, 4.767], [10.013, 10.8, 6.585], [0.859, 2.485, 8.854], [13.137, 0.434, 11.079], [3.52, 3.488, 1.585], [5.965, 7.942, 13.817], [11.243, 11.571, 3.304], [5.087, 4.074, 6.797], [3.824, 0.823, 10.131], [14.436, 5.284, 1.015], [7.163, 13.635, 11.648], [1.322, 5.984, 10.37], [9.275, 13.377, 12.825], [10.85, 1.875, 13.933], [4.213, 0.662, 13.434], [9.072, 7.78, 12.097], [8.54, 13.588, 8.012], [8.983, 10.38, 0.442], [2.625, 8.861, 13.232], [4.233, 11.335, 10.355], [0.627, 1.809, 11.031], [14.301, 6.11, 8.476], [8.253, 3.165, 1.005], [9.921, 8.167, 3.536], [8.641, 14.193, 1.975], [9.512, 3.813, 2.985], [6.27, 11.815, 3.642], [11.33, 7.905, 8.797], [11.993, 13.033, 14.404], [8.111, 5.723, 5.601], [2.8, 1.162, 8.11], [11.686, 7.78, 14.356], [13.872, 9.2, 3.156], [11.315, 4.966, 2.238], [12.48, 11.832, 8.534], [7.597, 5.978, 8.937], [6.38, 0.681, 4.664], [0.428, 1.478, 0.058], [9.966, 3.951, 11.023], [0.198, 9.905, 6.662], [0.157, 6.343, 5.074], [2.563, 4.302, 12.866], [0.332, 8.778, 1.011], [13.251, 3.485, 1.98], [3.012, 13.463, 1.9], [3.832, 10.702, 6.621], [14.275, 6.442, 12.102], [1.334, 12.283, 13.062], [11.359, 10.683, 12.006], [5.962, 6.168, 10.626], [8.857, 4.823, 13.972], [12.04, 0.953, 3.392], [6.644, 2.765, 11.501], [8.494, 3.0, 7.448], [6.811, 6.823, 2.549], [4.752, 8.094, 10.093], [5.309, 11.453, 14.04], [5.266, 4.134, 4.446], [3.015, 7.303, 6.874], [11.322, 7.646, 5.352], [5.5, 5.679, 14.173], [0.045, 12.69, 4.654], [7.71, 0.988, 10.272], [11.581, 3.123, 9.513], [4.87, 12.78, 7.008], [1.509, 12.561, 8.875], [4.733, 3.037, 10.211], [10.67, 0.037, 7.499], [0.028, 9.514, 10.553]]}}, "structure_relaxed_by_dft": {"cubic_cell_side_angstrom": 14.424, "positions_angstrom": {"As": [[4.707, 13.84, 4.822], [14.224, 0.32, 3.401], [7.723, 7.884, 4.398], [14.407, 4.472, 12.988], [9.8, 1.48, 5.822], [11.439, 7.977, 11.813], [5.82, 8.748, 1.489], [13.722, 11.582, 2.963], [6.282, 10.16, 10.751], [5.05, 14.016, 0.624], [7.93, 13.222, 4.095], [9.229, 10.796, 12.416], [11.108, 3.968, 13.232], [10.277, 4.178, 7.768], [1.696, 7.982, 5.789], [9.526, 11.259, 8.914], [2.865, 4.378, 3.562], [2.727, 10.863, 8.855], [2.409, 9.775, 0.904], [9.023, 7.626, 14.155], [14.13, 12.09, 10.342], [6.04, 6.256, 6.822], [1.483, 5.025, 7.385], [10.063, 8.256, 7.129], [3.043, 5.462, 0.133]], "Ga": [[13.41, 9.516, 8.484], [3.403, 11.357, 12.741], [2.007, 14.347, 14.128], [10.957, 13.317, 2.156], [12.67, 0.446, 13.613]], "Se": [[3.63, 8.059, 2.195], [7.285, 10.328, 8.586], [11.515, 3.165, 5.955], [0.223, 2.061, 5.032], [2.526, 2.274, 4.701], [10.132, 10.626, 6.675], [0.169, 2.118, 8.694], [13.01, 14.249, 10.989], [3.314, 3.416, 1.4], [5.99, 7.691, 13.672], [11.401, 11.366, 3.47], [5.006, 4.059, 6.595], [3.557, 1.105, 10.008], [14.261, 5.108, 0.92], [7.273, 13.737, 11.978], [1.135, 7.068, 10.524], [9.481, 13.183, 12.867], [10.752, 1.635, 12.81], [4.049, 0.827, 13.215], [8.99, 7.73, 11.725], [8.84, 13.513, 8.193], [8.948, 10.031, 0.256], [2.88, 9.02, 13.107], [4.43, 11.811, 10.469], [0.234, 1.498, 10.95], [0.179, 5.065, 9.463], [8.408, 2.789, 0.928], [9.923, 8.113, 3.443], [8.61, 13.706, 1.874], [9.235, 3.82, 2.948], [5.832, 12.114, 3.529], [11.865, 7.701, 8.617], [12.063, 12.777, 0.073], [8.049, 5.797, 5.569], [2.514, 1.631, 8.016], [11.481, 7.189, 14.093], [14.365, 9.274, 3.39], [11.11, 4.988, 2.345], [12.605, 11.794, 8.506], [7.363, 6.093, 8.822], [6.657, 0.842, 4.58], [0.224, 1.557, 14.254], [10.866, 4.859, 10.954], [0.531, 9.879, 6.635], [0.086, 6.171, 5.761], [2.369, 4.298, 12.527], [0.227, 8.779, 1.111], [12.877, 3.372, 1.766], [3.005, 13.813, 1.853], [3.976, 11.214, 6.825], [14.267, 6.879, 12.547], [1.276, 12.331, 13.086], [11.569, 10.415, 12.079], [5.775, 6.424, 10.542], [8.726, 4.351, 13.68], [11.842, 0.872, 3.313], [6.627, 2.801, 11.432], [8.34, 2.832, 7.26], [6.871, 6.814, 2.439], [4.735, 8.44, 10.015], [5.369, 11.791, 14.05], [5.163, 4.06, 4.249], [2.76, 7.016, 7.811], [11.379, 7.591, 5.237], [5.455, 5.474, 14.206], [0.026, 12.87, 4.894], [7.624, 0.936, 10.278], [11.311, 2.961, 9.609], [5.3, 13.141, 7.086], [1.548, 12.959, 9.033], [4.752, 3.21, 10.124], [10.849, 0.148, 7.566], [0.243, 9.462, 10.588]]}}, "run_times": ["melt and quench on a learned NEP in LAMMPS, and an anneal on PET-MAD-S 1.6, 6 runs (97 to 103 atoms): 1,037 to 1,305 s each on 4 vCPUs (AMD EPYC).", "r²SCAN+rVV10 relaxation in VASP, 6 runs (97 to 103 atoms): 551 to 3,371 s each on 16 vCPUs (AMD EPYC, Intel Xeon).", "a step, with no result, 4 runs: 73 to 168 s each on 16 vCPUs (AMD EPYC, Intel Xeon).", "r²SCAN+rVV10 elastic constants in VASP, 6 runs (97 to 103 atoms): 599 to 1,605 s each on 16 vCPUs (AMD EPYC, Intel Xeon).", "HSE06 levels in VASP, 4 runs (97 to 103 atoms): 160 to 4,126 s each on 16 vCPUs (AMD EPYC).", "r²SCAN optical spectrum in VASP, 4 runs (97 to 103 atoms): 558 to 734 s each on 16 vCPUs (AMD EPYC, Intel Xeon)."]}